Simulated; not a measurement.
{"formula": "C12H8O4", "space_group": "C2/c", "property": "Bader charges", "method": {"name": "r²SCAN+rVV10, with Bader's analysis of the density", "program": "our DFT code", "known_error": "In our tests on over 100 crystals, our DFT code's and VASP's mean charges of an element differed by 0.01 e in the median, and by about 0.3 e at most, in perchlorates, where our DFT code's match a calculation with all the electrons."}, "notes": ["Sites are numbered by element in the order of the structure's list, and are given only where an element's atoms differ by 0.05 e or more.", "A Bader charge is not an oxidation state: in a salt it's usually smaller, and in an alloy it also counts how the atoms share the space.", "Our own script averages the atoms' charges, and gives any maximum of the density on a bond between two like atoms of a non-metal or metalloid to those atoms.", "The remaining notes are on the crystal's structure and ground state.", "In a crystal of molecules, the gap in r²SCAN+rVV10 was typically 35 to 45% narrower than by G₀W₀ in our tests."], "values": {"mean_charges_e": {"C": 0.26, "H": 0.22, "O": -1.23}, "charges_of_unlike_sites_e": {"C1": 0.01, "C2": -0.01, "C3": -0.04, "C4": 1.67, "C5": -0.02, "C6": -0.04, "H1": 0.66, "H2": 0.06, "H3": 0.1, "H4": 0.07}, "mean_basin_volumes_Å3": {"C": 9.5, "H": 5.1, "O": 15.6}}, "structure": {"cell": {"a": 4.95, "b": 18.853, "c": 9.367, "beta": 96.34}, "sites": [["C", "8f", 0.0979, 0.1096, 0.1995], ["C", "8f", 0.1024, 0.0197, 0.7021], ["C", "8f", 0.1036, 0.148, 0.7042], ["C", "8f", 0.1721, 0.1746, 0.1241], ["C", "8f", 0.1955, 0.046, 0.1545], ["C", "8f", 0.2027, 0.0851, 0.6569], ["H", "8f", 0.0628, 0.2869, 0.9887], ["H", "8f", 0.1405, 0.4147, 0.4153], ["H", "8f", 0.1861, 0.1978, 0.6711], ["H", "8f", 0.1584, 0.4538, 0.9235], ["O", "8f", 0.0148, 0.2247, 0.1001], ["O", "8f", 0.0873, 0.3284, 0.9231]], "relaxed_in": "r²SCAN+rVV10", "starting_structure": "a measured one from the Crystallography Open Database"}, "ground_state": {"method": "r²SCAN+rVV10", "program": "our DFT code", "energy_above_hull_meV_per_atom": 182, "magnetic_order": "none"}, "notes_on_the_results": {"notes": ["The remaining notes are on the crystal's structure and ground state.", "Its volume ends 7% smaller than in the measured structure from which it began. The calculation leaves out thermal and zero-point expansion."]}, "run_times": {"this_property": ["Our DFT code, r²SCAN+rVV10 single point with Bader charges (48 atoms, 108 k-points): 23 s on 16 vCPUs (Intel Xeon)."]}}